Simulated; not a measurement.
{"formula": "ScF3", "space_group": "Pm-3m", "property": "the elastic constants, and the bulk, shear and Young's moduli", "method": {"name": "small strains, starting from the crystal as relaxed in SCAN", "program": "VASP 6.6.1", "run_in": "SCAN", "as_run": ["The strained cells have a finer grid for the orbitals than the relaxation had (PREC = Accurate).", "VASP strained the relaxed crystal, in SCAN."], "in_general": "The cell is strained slightly along each independent direction, its atoms are relaxed, and the elastic constants are read from the stresses, in the ground state's own method and magnetic order. The moduli are Hill's means for a dense polycrystal at 0 K. They say how a perfect crystal gives at first, and nothing of when it yields or breaks. Our DFT code, VASP or ABINIT gives the forces and stresses, and our own scripts fit the constants to them. Outside our DFT code they also relax the atoms, and they correct VASP's stress for its cutoff."}, "notes": ["VASP strained the relaxed crystal, in SCAN."], "caution": "Some of these results are doubtful; see the notes after them.", "structure": {"cell": {"a": 4.018}, "sites": [["Sc", "1a", 0, 0, 0], ["F", "3d", 0.5, 0, 0]], "relaxed_in": "SCAN", "starting_structure": "a measured one from the Crystallography Open Database"}, "values": {"bulk_modulus_in_GPa": 101, "shear_modulus_in_GPa": 45, "Young's_modulus_in_GPa": 118}, "notes_on_the_results": {"notes": ["Elastic constants in GPa (atoms relaxed under strains of about 1%): C₁₁ = 266, C₁₂ = 18.9, C₄₄ = 19.3.", "A polycrystal, by Hill's mean: bulk modulus 101 GPa, shear modulus 45.0 GPa, Young's modulus 118 GPa, Poisson's ratio 0.31. The crystal is so anisotropic that the mean is only a rough guide, since Reuss's and Voigt's bounds put the shear modulus between 29.1 and 60.9 GPa.", "The strained cells have a finer grid for the orbitals than the relaxation had (PREC = Accurate).", "Each strained cell's stress is from a further run on its relaxed atoms, which was restarted until that stress changed by under 0.004 GPa."]}, "run_times": {"this_calculation": ["The learned potential PET-OMat, finite-difference Hessian to precondition DFT's relaxation, 2 runs (4 atoms): 1 s each on 4 vCPUs (AMD EPYC).", "VASP, SCAN relaxation in a fixed cell for the elastic constants, 2 runs (4 atoms, 7×7×7 k-mesh, 1 step): 1.9 min each on 4 vCPUs (AMD EPYC).", "VASP, SCAN single point for the elastic constants, 2 runs (4 atoms, 7×7×7 k-mesh, restarted until its stress was steady): 91 to 93 s each on 4 vCPUs (AMD EPYC).", "Together these used 28 vCPU-minutes."]}}